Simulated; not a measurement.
{"title": "HF replacing OH on (*Ge)₂(*GeH)Ge(OH), on Ge(100)-(2×1), with one OH and one H on each dimer, and every OH on the same side of the row, at site 2", "sort": "exchange of an end group", "process": "chemical etching, by neutral molecules or atoms in a vacuum, with no ions, light or solvent", "equation": "(*Ge)₂(*GeH)Ge(OH) + HF(g) → (*Ge)₂(*GeH)GeF + H₂O(g)", "notation": "A star marks an atom that is bound to the rest of the solid, a dot a dangling bond, and (g) one molecule or atom in the gas.", "surface": "Ge(100)-(2×1), with one OH and one H on each dimer, and every OH on the same side of the row.", "molecules": ["HF, hydrogen fluoride"], "series": [{"series": "A molecule breaks one of a surface atom's bonds (the proton's relay: none; the surface: Ge(100)-(2×1), with one OH and one H on each dimer, and every OH on the same side of the row; the site: 2; the bond: to OH; the atom's end groups: (OH); the atom's bonds to the solid: 3)", "what_changes": "the etchant", "here": "HF"}, {"series": "A molecule breaks one of a surface atom's bonds (the etchant: HF; the surface: Ge(100)-(2×1), with one OH and one H on each dimer, and every OH on the same side of the row; the site: 2; the bond: to OH; the atom's end groups: (OH); the atom's bonds to the solid: 3)", "what_changes": "the proton's relay", "here": "none"}, {"series": "A molecule breaks one of a surface atom's bonds (the etchant: HF; the proton's relay: none; the atom's end groups: (OH); the atom's bonds to the solid: 3; the kind of bond: an end group's)", "what_changes": "the surface and its site", "here": "Ge(100)-(2×1), with one OH and one H on each dimer, and every OH on the same side of the row; site 2; (*Ge)₂(*GeH)Ge(OH); bond to OH"}], "method": {"slab": "The slab was cut from the bulk crystal, with 7 atomic layers and an H-capped back. The lowest 2 layers and their H are held. The best arrangements from annealing with the learned potential PET-MAD-S were at most 0.01 eV lower in DFT. For this record DFT relaxed all but the 32 held atoms of the slab's 84 (Ge₅₆H₂₄O₄), in a periodic cell of 11.31 by 11.31 Å at 90° (1.28 nm²) that is 27.5 Å high. The cell's sides and the held atoms' places were set beforehand, with our DFT code, another plane-wave PAW code.", "dft": "Plane-wave PAW DFT in VASP 6.6.1, with a cutoff of 500 eV, a 2×2 mesh of k-points shifted from Γ by 0.5 and 0.5 of a step, Gaussian smearing of 0.01 eV and a dipole correction. Each gas is one molecule in a box, at the same cutoff. The PAW datasets are VASP's F_GW_new, Ge_GW, Ge_d, H_GW and O_GW_new, whose projectors are applied in real space on slabs. Of an element's two, the one with the d shell as valence is for its atoms in the bonds that the search named, those that leave, those bound to N, O or F before the step, and a gas's. Structures were converged on r²SCAN+rVV10's own forces, to 0.03 eV/Å unless a doubt says otherwise, by our optimiser, in which a learned potential only chooses the next point. Each energy is then a single point from a fresh start, with its total moment held at a whole number. Where a closed shell on a slab had orbitals that polarise easily, or a narrow gap, a start with opposed moments was tried too, and a triplet if that won, if the gap was narrow or, in r²SCAN+rVV10, if one atom had filled and empty levels close together. A molecule with a small gap was tried at other total moments. Other methods began from r²SCAN+rVV10's moments, and on a slab kept an open shell's total. The lowest state is given, and that search can miss a lower one. The values in HSE06-D3(BJ), rev-vdW-DF2 and RPBE are such single points on r²SCAN+rVV10's structures, and not those methods' own minima or saddles. RPBE has no dispersion term, so can put a state that dispersion binds, as it does a large adsorbed molecule, far too high. Short launches in RPBE start each run, seed its spins, and print the charges of r²SCAN+rVV10's orbitals, which they then hold still. Their energies and forces, of which VASP can warn, aren't used. HSE06's exact exchange is on VASP's coarser grid (PRECFOCK = Fast), which by an estimate puts about 1% of such cases off by 0.02 to 0.05 eV, or over 10% of a small value.", "search": "Paths were searched with the potential PET-MAD (PET-MAD-S 1.6, learned from r²SCAN without spin), with D3(BJ) added. From 1 choice of reacting atoms it relaxed 168 poses with the bonds half made, tried to climb from 18 of them to saddles, and drove the bonds from 16 other starts, and found 34 paths, repeats included. 4 of the lowest paths were then tried in DFT. The record gives one that runs downhill from the gas if there is one, and otherwise the lowest, preferring those without side reactions. Each saddle has a negative curvature in DFT, and was followed down on both sides. A lower path, or another reaction altogether, may exist. Any barrier between the gas and the path's start wasn't searched for in DFT. Beside those counts, a second search from 31 new starts, with another learned potential, offered DFT one further path. The lowest product was also sought by a second search, from new starts.", "clusters": "A value “on a cluster” is the slab's in HSE06-D3(BJ), plus the named method's less HSE06-D3(BJ)'s on H11FGe4O, which is cut from each structure around the reacting atoms, with H on its 8 cut bonds. A gas is its own cluster. Those runs are PySCF's, all-electron and scalar-relativistic (X2C), with density fitting and no counterpoise correction. The functionals are in x2c-TZVPPall with added diffuse functions, and the VV10 and rVV10 terms are evaluated on densities that were converged without them. CCSD(T) is on restricted Hartree–Fock orbitals in x2c-TZVPPall, with a frozen core, and without the empty natural orbitals that MP2 and HSE06 hardly fill. MP2 adds those orbitals and the step to x2c-QZVPPall with diffuse functions, without extrapolating. Whatever the cluster leaves out, such as most of a molecule's binding by dispersion, stays the hybrid's. As a test of the cut, the change from r²SCAN+rVV10 to HSE06-D3(BJ) in the barrier differs by 0.01 eV between cluster and slab, or 2% of that value. In six steps of deposition, ωB97M-V's values on a cluster lay a mean 0.07 eV (6%) from its values on the whole slab in our DFT code, mostly binding more, and 0.19 eV (25%) for one adsorption.", "zero_point_terms": "They are harmonic, from the vibrations of 9 atoms at and around the reacting bonds, with all the others held. DFT's are from central differences of 0.03 Å, which soften the turning of an X–H, so that a free H₂'s or HF's reads up to about 200i cm⁻¹. "}, "known_errors": ["Where 17 saddles from the same search were set against experiments, mostly for small molecules on silicon and metals, r²SCAN+rVV10's energy from the gas was off by 0.38 eV on average (70% of their mean size), and too low in 16. Against seven measured activation energies of eliminations from silanes, halodisilanes and germanes in the gas, r²SCAN+rVV10 with zero-point terms was off by 0.18 eV on average (8%), and missed our mark on the changes between like reactions (0.28 eV off, or about 100% of their mean size). On those molecules ωB97M-V (7%) and CCSD(T) (5%) met our marks. The highest step of one atom's removal didn't predict the measured activation energies of eight whole etches of Si and SiO₂, and missed our mark. Three of those, all by halogens or their atoms, had a stage for which no path to a stable product was found, and the other five were off by 0.8 eV on average (about 80%). These checks, and any counts of repeated searches, are from calculations in our DFT code, another code. The quickest 26 of 28 steps that were searched afresh in both codes had the same sort of outcome, though in one a search found only a part of the path. Their r²SCAN+rVV10 barriers and other energies differed by a mean 0.018 eV (under 2%), and by at most 0.05 eV but for two reaction energies (0.13 and 0.28 eV), whose searches probably found different products. The other 2 weren't compared.", "In a random 44 steps with a whole barrier, a harder search from another seed moved that by a mean 0.04 eV (3%), and lowered no highest saddle by over 0.05 eV, but in two it found only a barrier 0.3 or 0.5 eV (5 or 48%) higher. Of eight with a partial or stray path, it lowered one by 1.05 eV (75% of those barriers' mean). Of 11 with no barrier, it gave a saddle in one. ", "Energies are electronic ones, extrapolated to no smearing, with no zero-point, thermal or entropy terms and no spin–orbit coupling. They hold for this slab and coverage, and the slab's size wasn't varied for this case."], "reacting_bonds": {"mechanism_searched": "The reacting Ge atom gains F, and the O atom from which it parts gains H.", "site_and_mechanism": "directly", "bonds_to_form": ["Ge49–F85", "O73–H86"], "bonds_to_break": ["F85–H86", "Ge49–O73"]}, "outcome": "One saddle was found on the path. The step's largest rise is from the path's end to the products apart.", "values": [{"quantity": "barrier", "definition": "The energy of the saddle less that of the path's start.", "eV": {"r²SCAN+rVV10": 0.54, "CCSD(T) on a cluster": 0.76, "HSE06-D3(BJ)": 0.66, "rev-vdW-DF2": 0.49, "RPBE": 0.68, "ωB97M-V on a cluster": 0.61}, "agreement": "The slab's 3 methods with dispersion span 0.17 eV, or 31% of r²SCAN+rVV10's value.", "zero_point_term_to_add_eV": {"r²SCAN+rVV10": 0.0}}, {"quantity": "saddle's energy from the gas", "definition": "The energy of the saddle less that of the reactants apart. It's negative where the saddle lies below the gas's level.", "eV": {"r²SCAN+rVV10": -0.28, "CCSD(T) on a cluster": 0.09, "HSE06-D3(BJ)": -0.08, "rev-vdW-DF2": -0.31, "RPBE": 0.17, "ωB97M-V on a cluster": -0.1}, "agreement": "The slab's 3 methods with dispersion agree on the sign, and span 0.23 eV, or 82% of r²SCAN+rVV10's value. RPBE, without dispersion, has the opposite sign to r²SCAN+rVV10. CCSD(T) on a cluster has the opposite sign to r²SCAN+rVV10.", "zero_point_term_to_add_eV": {"r²SCAN+rVV10": 0.09}}, {"quantity": "reverse barrier", "definition": "The energy of the saddle less that of the path's end.", "eV": {"r²SCAN+rVV10": 0.6, "CCSD(T) on a cluster": 0.79, "HSE06-D3(BJ)": 0.66, "rev-vdW-DF2": 0.5, "RPBE": 0.64, "ωB97M-V on a cluster": 0.69}, "agreement": "The slab's 3 methods with dispersion span 0.16 eV, or 27% of r²SCAN+rVV10's value.", "zero_point_term_to_add_eV": {"r²SCAN+rVV10": -0.03}}, {"quantity": "largest rise", "definition": "Each method's own largest rise from one state to a later one, between the reactants and the products, among the states that it calculated. In r²SCAN+rVV10 it's from the path's end to the products apart.", "eV": {"r²SCAN+rVV10": 0.6, "CCSD(T) on a cluster": 0.76, "HSE06-D3(BJ)": 0.66, "rev-vdW-DF2": 0.52, "RPBE": 0.68, "ωB97M-V on a cluster": 0.61}, "agreement": "The slab's 3 methods with dispersion span 0.14 eV, or 23% of r²SCAN+rVV10's value.", "zero_point_term_to_add_eV": {"r²SCAN+rVV10": -0.1}}, {"quantity": "adsorption energy", "definition": "The energy of the path's start less that of the reactants apart. It's negative where the gas binds, before it reacts. Only places near the reacting sites were searched.", "eV": {"r²SCAN+rVV10": -0.82, "CCSD(T) on a cluster": -0.67, "HSE06-D3(BJ)": -0.74, "rev-vdW-DF2": -0.8, "RPBE": -0.51, "ωB97M-V on a cluster": -0.72}, "agreement": "The slab's 3 methods with dispersion agree on the sign, and span 0.08 eV, or 10% of r²SCAN+rVV10's value. RPBE, without dispersion, has the same sign as r²SCAN+rVV10.", "zero_point_term_to_add_eV": {"r²SCAN+rVV10": 0.09}}, {"quantity": "reaction energy", "definition": "The energy of the products apart less that of the reactants apart. It's negative where the step releases energy. The surface after was relaxed from this path's end, and may not be in its lowest form.", "eV": {"r²SCAN+rVV10": -0.27, "CCSD(T) on a cluster": -0.19, "HSE06-D3(BJ)": -0.22, "rev-vdW-DF2": -0.28, "RPBE": -0.35, "ωB97M-V on a cluster": -0.25}, "agreement": "The slab's 3 methods with dispersion agree on the sign, and span 0.06 eV, or 22% of r²SCAN+rVV10's value. RPBE, without dispersion, has the same sign as r²SCAN+rVV10.", "zero_point_term_to_add_eV": {"r²SCAN+rVV10": 0.02}}, {"quantity": "reaction energy before anything leaves", "definition": "The energy of the path's end less that of the reactants apart.", "eV": {"r²SCAN+rVV10": -0.87, "CCSD(T) on a cluster": -0.7, "HSE06-D3(BJ)": -0.73, "rev-vdW-DF2": -0.81, "RPBE": -0.47, "ωB97M-V on a cluster": -0.79}, "agreement": "The slab's 3 methods with dispersion agree on the sign, and span 0.14 eV, or 16% of r²SCAN+rVV10's value. RPBE, without dispersion, has the same sign as r²SCAN+rVV10.", "zero_point_term_to_add_eV": {"r²SCAN+rVV10": 0.12}}, {"quantity": "desorption energy of what leaves", "definition": "The energy of the products apart less that of the path's end. It includes the surface's relaxation afterwards, and no barrier to it was searched for.", "eV": {"r²SCAN+rVV10": 0.6, "CCSD(T) on a cluster": 0.51, "HSE06-D3(BJ)": 0.51, "rev-vdW-DF2": 0.52, "RPBE": 0.12, "ωB97M-V on a cluster": 0.54}, "agreement": "The slab's 3 methods with dispersion agree on the sign, and span 0.09 eV, or 15% of r²SCAN+rVV10's value. RPBE, without dispersion, has the same sign as r²SCAN+rVV10.", "zero_point_term_to_add_eV": {"r²SCAN+rVV10": -0.1}}], "rate_constants": {"about": "log₁₀ of rates in s⁻¹ over one saddle at one site, by harmonic transition-state theory. Each takes its method's energies, and r²SCAN+rVV10's quantum vibrations of the atoms that the zero-point terms cover, with those under 50 cm⁻¹ raised to that. The spread is that of the methods with dispersion. It isn't the whole error, since tunnelling, other paths, anharmonic motion and the other atoms' entropy are left out. None is given where a barrier is too low for the theory, or from a molecule that the method binds by under 3kT. They haven't been checked against measurements, and aren't rates of growth or etching.", "tables": [{"of": "From the gas over the saddle. It's for a free site and an ideal gas at 1 Torr, and holds while adsorbed molecules mostly desorb again. None is given where they would mostly fill the site.", "rates": [{"celsius": 250, "log10_per_second": {"r²SCAN+rVV10": 4.1, "CCSD(T) on a cluster": 0.6, "HSE06-D3(BJ)": 2.2, "rev-vdW-DF2": 4.4, "RPBE": -0.2, "ωB97M-V on a cluster": 2.4}, "spread_in_decades": 3.8}, {"celsius": 600, "log10_per_second": {"r²SCAN+rVV10": 3.2, "CCSD(T) on a cluster": 1.1, "HSE06-D3(BJ)": 2.1, "rev-vdW-DF2": 3.4, "RPBE": 0.6, "ωB97M-V on a cluster": 2.2}, "spread_in_decades": 2.3}]}, {"of": "From the path's start over the saddle. The molecule can desorb instead, so this doesn't rank gases by how readily they react.", "rates": [{"celsius": 25, "log10_per_second": {"r²SCAN+rVV10": 2.9, "CCSD(T) on a cluster": -0.8, "HSE06-D3(BJ)": 1.0, "rev-vdW-DF2": 3.8, "RPBE": 0.7, "ωB97M-V on a cluster": 1.7}, "spread_in_decades": 4.6}, {"celsius": 250, "log10_per_second": {"r²SCAN+rVV10": 6.8, "CCSD(T) on a cluster": 4.7, "HSE06-D3(BJ)": 5.7, "rev-vdW-DF2": 7.3, "RPBE": 5.5, "ωB97M-V on a cluster": 6.2}, "spread_in_decades": 2.6}, {"celsius": 600, "log10_per_second": {"r²SCAN+rVV10": 8.9, "CCSD(T) on a cluster": 7.6, "HSE06-D3(BJ)": 8.2, "rev-vdW-DF2": 9.2, "RPBE": 8.1, "ωB97M-V on a cluster": 8.5}, "spread_in_decades": 1.6}]}, {"of": "Backwards from the path's end over the saddle. The molecule can desorb instead, so this doesn't rank gases by how readily they react.", "rates": [{"celsius": 25, "log10_per_second": {"r²SCAN+rVV10": 2.3, "CCSD(T) on a cluster": -0.9, "HSE06-D3(BJ)": 1.3, "rev-vdW-DF2": 4.0, "RPBE": null, "ωB97M-V on a cluster": 0.7}, "spread_in_decades": 4.9}, {"celsius": 250, "log10_per_second": {"r²SCAN+rVV10": 6.3, "CCSD(T) on a cluster": 4.5, "HSE06-D3(BJ)": 5.7, "rev-vdW-DF2": 7.2, "RPBE": null, "ωB97M-V on a cluster": 5.4}, "spread_in_decades": 2.7}, {"celsius": 600, "log10_per_second": {"r²SCAN+rVV10": 8.3, "CCSD(T) on a cluster": 7.3, "HSE06-D3(BJ)": 8.0, "rev-vdW-DF2": 8.9, "RPBE": null, "ωB97M-V on a cluster": 7.8}, "spread_in_decades": 1.6}]}]}, "notes": ["A separate search over sites and conformers found no product of this equation alone that lies more than 0.05 eV below this path's."], "states": {"about": "All of these are r²SCAN+rVV10's, unless a key names another method. An atom's number is its place in the cell, and a bonded neighbour is any atom within about 1.3 times the sum of the covalent radii, which at a saddle can be a mere contact. Energies count from the surface before the step, with any arriving gas far away. An imaginary wavenumber is from DFT's curvature along a direction that the optimiser's model gave, so its size is roughly a lower limit. Stiff vibrations are the harmonic ones above 1300 cm⁻¹, of the atoms around the reacting bonds alone. A slab's gap and edges are those of the whole thin slab at its k-points, surface states and underside included, so they aren't the material's own. Those points omit Γ, so they can overstate even the slab's gap, and serve only to compare states. Where a molecule has no bound empty level, its LUMO is a state of its box. The dipole is the whole cell's, and is positive where its positive end is on top. Bader's charges are left out where their basins were doubtful, and on a slab with covalent bonds between like atoms, where their signs can mislead. Hirshfeld's are on another scale, and are usually several times smaller. ", "in_order": [{"state": "the surface before the step", "is": "a minimum", "lengths_Å": {"Ge49–O73": 1.8}, "stiff_vibrations_per_cm": [2086, 3759], "bonded_neighbours_Å": {"Ge49": "O73 1.80, Ge42 2.44, Ge41 2.45, Ge52 2.52", "O73": "H74 0.97, Ge49 1.80"}, "hirshfeld_charges_e": {"Ge49": 0.17, "O73": -0.32}, "gap_eV": {"r²SCAN+rVV10": 1.4, "HSE06-D3(BJ)": 1.77}, "band_edges_from_the_vacuum_eV": {"r²SCAN+rVV10": {"highest_filled": -5.08, "lowest_empty": -3.68}, "HSE06-D3(BJ)": {"highest_filled": -5.31, "lowest_empty": -3.54}}, "dipole_e_Å": -0.15}, {"state": "the arriving gas", "is": "a molecule of HF", "lengths_Å": {"F85–H86": 0.92}, "stiff_vibrations_per_cm": [4055], "bonded_neighbours_Å": {"F85": "H86 0.92", "H86": "F85 0.92"}, "hirshfeld_charges_e": {"F85": -0.22, "H86": 0.22}, "homo_lumo_gap_eV": {"r²SCAN+rVV10": 9.72, "HSE06-D3(BJ)": 10.73}}, {"state": "the path's start", "is": "a minimum", "energy_eV": -0.82, "lengths_Å": {"Ge49–F85": 3.43, "O73–H86": 1.49, "F85–H86": 0.98, "Ge49–O73": 1.84}, "stiff_vibrations_per_cm": [2096, 2857, 3707], "bonded_neighbours_Å": {"Ge49": "O73 1.84, Ge41 2.44, Ge42 2.45, Ge52 2.51", "O73": "H74 0.97, Ge49 1.84", "F85": "H86 0.98", "H86": "F85 0.98"}, "hirshfeld_charges_e": {"Ge49": 0.17, "O73": -0.25, "F85": -0.21, "H86": 0.12}, "gap_eV": {"r²SCAN+rVV10": 1.4, "HSE06-D3(BJ)": 1.76}, "dipole_e_Å": -0.32}, {"state": "the saddle", "is": "a saddle", "energy_eV": -0.28, "lengths_Å": {"Ge49–F85": 2.32, "O73–H86": 1.03, "F85–H86": 1.47, "Ge49–O73": 1.98}, "angles_deg": {"H86–F85–Ge49": 68, "O73–Ge49–F85": 65, "F85–H86–O73": 135, "Ge49–O73–H86": 90}, "imaginary_wavenumber_per_cm": 218, "stiff_vibrations_per_cm": [1384, 2106, 2733, 3298], "bonded_neighbours_Å": {"Ge49": "O73 1.98, F85 2.32, Ge42 2.45, Ge41 2.47, Ge52 2.50", "O73": "H74 0.99, H86 1.03, Ge49 1.98", "F85": "Ge49 2.32", "H86": "O73 1.03"}, "hirshfeld_charges_e": {"Ge49": 0.2, "O73": -0.18, "F85": -0.3, "H86": 0.12}, "gap_eV": {"r²SCAN+rVV10": 1.41, "HSE06-D3(BJ)": 1.77}, "dipole_e_Å": -0.16}, {"state": "the path's end", "is": "a minimum", "energy_eV": -0.87, "lengths_Å": {"Ge49–F85": 1.79, "O73–H86": 0.97, "F85–H86": 1.97, "Ge49–O73": 3.19}, "stiff_vibrations_per_cm": [1652, 2114, 3599, 3737], "bonded_neighbours_Å": {"Ge49": "F85 1.79, Ge42 2.44, Ge41 2.46, Ge52 2.50", "O73": "H86 0.97, H74 0.97", "F85": "Ge49 1.79", "H86": "O73 0.97"}, "hirshfeld_charges_e": {"Ge49": 0.19, "O73": -0.29, "F85": -0.24, "H86": 0.12}, "gap_eV": {"r²SCAN+rVV10": 1.43, "HSE06-D3(BJ)": 1.79}, "dipole_e_Å": -0.27}, {"state": "the surface after the step", "is": "a minimum", "lengths_Å": {"Ge49–F85": 1.77}, "stiff_vibrations_per_cm": [2098], "bonded_neighbours_Å": {"Ge49": "F85 1.77, Ge42 2.45, Ge41 2.46, Ge52 2.51", "F85": "Ge49 1.77"}, "hirshfeld_charges_e": {"Ge49": 0.18, "F85": -0.26}, "gap_eV": {"r²SCAN+rVV10": 1.4, "HSE06-D3(BJ)": 1.76}, "band_edges_from_the_vacuum_eV": {"r²SCAN+rVV10": {"highest_filled": -5.34, "lowest_empty": -3.95}, "HSE06-D3(BJ)": {"highest_filled": -5.58, "lowest_empty": -3.82}}, "dipole_e_Å": -0.34}, {"state": "the leaving gas", "is": "a molecule of H₂O", "lengths_Å": {"O73–H86": 0.96}, "stiff_vibrations_per_cm": [1637, 3787, 3890], "bonded_neighbours_Å": {"O73": "H86 0.96, H74 0.96", "H86": "O73 0.96"}, "hirshfeld_charges_e": {"O73": -0.31, "H86": 0.15}, "homo_lumo_gap_eV": {"r²SCAN+rVV10": 7.19, "HSE06-D3(BJ)": 7.95}}]}, "structures": {"about": "Positions in Å of the reacting groups and the atoms that hold them, with the vacuum along +z. The minima and saddles are r²SCAN+rVV10's. The slab is periodic in its plane, so two bonded atoms may be printed a cell apart.", "the path's start": "Ge41 4.31 4.15 13.93; Ge42 7.15 7.02 14.07; Ge49 6.17 5.08 15.19; Ge52 7.97 3.33 15.30; O73 5.62 5.54 16.89; H74 5.01 4.89 17.25; F85 7.66 6.37 18.00; H86 6.80 6.03 17.67", "the saddle": "Ge41 4.37 4.19 13.90; Ge42 7.14 7.04 14.03; Ge49 6.24 5.11 15.22; Ge52 7.97 3.31 15.31; O73 5.14 5.32 16.86; H74 4.61 4.52 17.09; F85 7.36 5.93 17.08; H86 5.98 5.53 17.40", "the path's end": "Ge41 4.27 4.17 14.10; Ge42 7.14 7.00 13.98; Ge49 6.25 5.11 15.23; Ge52 8.00 3.32 15.32; O73 5.40 3.03 17.50; H74 4.46 2.88 17.67; F85 5.97 5.70 16.90; H86 5.54 3.97 17.72"}, "run_times": ["search for the step's paths with the learned potential PET-MAD and D3(BJ) (86 atoms): 1,290 s on 16 vCPUs (AMD EPYC).", "starts for a second search with the learned potential PET-MAD and D3(BJ) (86 atoms): 262 s on 8 vCPUs (AMD EPYC).", "searches for saddles and their ends with a learned potential, and not DFT (86 atoms): 24 s on one shared H100.", "single points on a second search's paths with the learned potential PET-MAD and D3(BJ) (86 atoms): 35 s on 4 vCPUs (AMD EPYC).", "search for the lowest product with the learned potential PET-MAD and D3(BJ) (86 atoms): 269 s on 16 vCPUs (AMD EPYC).", "first guesses at the step's saddles with the learned potential PET-MAD and D3(BJ) (86 atoms): 185 s on 16 vCPUs (AMD EPYC).", "relaxations with a learned potential, and not DFT (83 atoms): 13 s on one shared H100.", "checks of the proposed structures with the learned potential PET-MAD and D3(BJ) (86 atoms): 27 s on 8 vCPUs (AMD EPYC).", "single points of a molecule or a capped cluster in HSE06-D3(BJ), ωB97M-V, r²SCAN+rVV10, in a triple-zeta basis, in PySCF, 7 runs (2 to 17 atoms): 8 to 121 s each on 8 vCPUs (AMD EPYC).", "CCSD(T) of a molecule or a capped cluster in a triple-zeta basis, with MP2 in a quadruple-zeta one, in PySCF, 5 runs (14 to 17 atoms): 536 to 1,570 s each on 16 vCPUs (AMD EPYC, Intel Xeon).", "CCSD(T) of a molecule or a capped cluster in a triple-zeta basis, with MP2 in a quadruple-zeta one, in PySCF, 2 runs (2 to 3 atoms): 8 to 10 s each on 8 vCPUs (AMD EPYC)."]}